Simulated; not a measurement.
{"formula": "Ag4Cu3F10", "space_group": "I4/mmm", "property": "surface energy and work function", "of": {"face": "(0 0 1)", "termination": "F, with Ag at 0.27 Å beneath it as cut"}, "method": {"name": "r²SCAN on a slab", "program": "dft", "known_error": "In our r²SCAN tests on four faces of Fe and Ni, work functions were 0.25 to 1.0 eV too low, and Fe's mean surface energy matched measurement; other magnets' are untested."}, "notes": ["The slab was started in the crystal's magnetic order, and no other was tried at the face.", "The surface stress is rough: in our test on one face of a metal, it went from 0.8 to 1.9 N/m with the mesh and the thickness.", "The moments are sizes, for each element's outermost atoms, however deep those lie. Each is within a sphere whose radius is about 0.4 of its atom's shortest bond, so a change in that bond at the face changes the value by that alone.", "The cut breaks 12.7 Ag–F (2.27 Å) bonds per nm², for the two new faces together.", "The slab is bare and stoichiometric. A learned potential (PET-OMat) chose its cut and starting positions, from which r²SCAN relaxed it. A reconstruction may have been missed, and no other thickness was tried.", "The remaining notes are on the crystal's structure and ground state.", "Without a U, r²SCAN can turn an insulating oxide or halide with moments into a metal.", "r²SCAN can give a metal moments that are too large, or that the real one lacks, and can choose the wrong order."], "caution": "The crystal's structure or ground state is in some doubt; see the notes after the results.", "values": {"surface_energy_J_per_m2": 0.47, "work_function_eV": 4.96, "tensile_surface_stress_averaged_over_directions_N_per_m": 0.4, "outer_atoms_move_out_from_slab_middle_A": {"F": -0.02}, "moment_within_spheres_of_topmost_atoms_μB": {"Cu": 0.81}, "their_moment_within_spheres_in_the_crystal_μB": {"Cu": 0.79}}, "structure": {"cell": {"a": 3.969, "c": 27.581}, "sites": [["Ag", "4e", 0, 0, 0.2962], ["Ag", "4e", 0, 0, 0.4297], ["Cu", "2a", 0, 0, 0], ["Cu", "4e", 0, 0, 0.1432], ["F", "4c", 0, 0.5, 0], ["F", "4e", 0, 0, 0.0731], ["F", "4e", 0, 0, 0.2137], ["F", "8g", 0, 0.5, 0.1414]], "relaxed_in": "r²SCAN", "starting_structure": "a calculated one from the Alexandria database", "slab": {"atoms": 17, "thickness_A": 13.8, "surface_cell": {"a": 3.97, "b": 3.97, "gamma": 90.0}}}, "ground_state": {"method": "r²SCAN", "program": "dft", "energy_above_hull_meV_per_atom": 49, "magnetic_order": "ferromagnetic", "kind_of_order_is_decided_in_this_method": false}, "notes_on_the_results": {"notes": ["Another cut of this face gives 0.45 J/m², as the mean of its two sides.", "Another cut of this face gives 0.5 J/m², as the mean of its two sides.", "The remaining notes are on the crystal's structure and ground state.", "The magnetic order is undecided, since the lowest states are too close to rank with confidence.", "The Cu ions lie on a symmetry axis and, by a rough count from the net moment, may have their d level partly filled, and no run started from a Jahn–Teller distortion that alternates from ion to ion. So r²SCAN could have missed a gap that needs such a distortion, or an order of the orbitals or charges."]}, "run_times": {"this_property": ["The learned potential PET-OMat, first guess at the structure, which DFT may not use (17 atoms): 9 s on 4 vCPUs (Intel Xeon).", "The learned potential PET-OMat, screening and relaxations of candidate slabs, 6 runs: from 9 s (at most 96 atoms) to 6.9 min (at most 96 atoms, 10 faces) on 16 vCPUs, summing to 17 min.", "r²SCAN relaxation in a fixed cell, 6 runs (spin-polarised, cell with vacuum): from 15 s (17 atoms, 100 k-points, 4 steps) to 9.7 min (51 atoms, 30 k-points, 8 steps) on 16 vCPUs, summing to 29 min.", "r²SCAN single point, 9 runs (spin-polarised): from 15 s (17 atoms, 196 k-points, cell with vacuum) to 8.1 min (102 atoms, 28 k-points, cell with vacuum) on 16 vCPUs, summing to 24 min.", "Together these used 19 vCPU-hours.", "These runs were for 6 cuts of its faces together."]}}